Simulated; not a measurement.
{"formula": "LaAuZnGe2", "space_group": "I-4m2", "property": "Bader charges", "method": {"name": "r²SCAN, with Bader's analysis of the density", "program": "our DFT code", "known_error": "In our tests on over 100 crystals, our DFT code's and VASP's mean charges of an element differed by 0.01 e in the median, and by about 0.3 e at most, in perchlorates, where our DFT code's match a calculation with all the electrons."}, "notes": ["A Bader charge is not an oxidation state: in a salt it's usually smaller, and in an alloy it also counts how the atoms share the space.", "Our own script averages the atoms' charges, and gives any maximum of the density on a bond between two like atoms of a non-metal or metalloid to those atoms.", "Electrons between the atoms, as in an electride, count as an atom's unless the density has a maximum there.", "The values leave out spin–orbit coupling."], "values": {"mean_charges_e": {"La": 1.56, "Au": -0.88, "Zn": 0.2, "Ge": -0.44}, "mean_basin_volumes_Å3": {"La": 22.6, "Au": 23.5, "Zn": 15.2, "Ge": 20.1}}, "structure": {"cell": {"a": 4.404, "c": 10.474}, "sites": [["La", "2a", 0, 0, 0], ["Au", "2c", 0, 0.5, 0.25], ["Zn", "2d", 0, 0.5, 0.75], ["Ge", "4e", 0, 0, 0.382]], "relaxed_in": "r²SCAN", "starting_structure": "a calculated one from the Alexandria database"}, "ground_state": {"method": "r²SCAN", "program": "our DFT code", "energy_above_hull_meV_per_atom": 27, "magnetic_order": "none"}, "run_times": {"this_property": ["Our DFT code, r²SCAN single point with Bader charges (5 atoms, 864 k-points): 25 s on 4 vCPUs (AMD EPYC)."]}}